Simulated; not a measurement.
{"formula": "NaIn3F6", "space_group": "Fm-3m", "property": "relaxed structure and formation energy", "method": {"name": "r²SCAN", "program": "dft", "known_error": "On oxides and halides in our tests, it missed measured formation enthalpies by 0.07 eV per atom and volumes by 1% on average. Its competing phases and elements may have used any of our builds. Put on one zero, their energies agreed within 0.13 meV per atom in nine of ten, but about one magnetic run in fifty ended in another state."}, "notes": ["A learned potential took the relaxation's first steps, and DFT finished it. No distortion of lower symmetry was looked for, except any that an order of spins or orbitals brings, so the crystal may be unstable against one.", "The hull is built from a list of measured and predicted phases of these elements, in the same method. Most of those were relaxed by a learned potential and then loosely by DFT, which in a few left the potential's cell as it was.", "A label such as In1 counts that element's sites, in the structure's order.", "The formation energy is relative to bcc Na, tetragonal In and F₂ molecules.", "Our list of phases has no other structure of this formula, so none was compared.", "The gap of a halide in r²SCAN is typically 25 to 35% too narrow, by our tests."], "structure": {"cell": {"a": 8.644}, "sites": [["Na", "4a", 0, 0, 0], ["In", "4b", 0.5, 0.5, 0.5], ["In", "8c", 0.25, 0.25, 0.25], ["F", "24e", 0.2596, 0, 0]], "relaxed_in": "r²SCAN", "before_relaxation": {"source": "a calculated one from the Alexandria database", "space_group": "Fm-3m", "cell": {"a": 8.804}, "sites": [["Na", "4a", 0, 0, 0], ["In", "4b", 0.5, 0.5, 0.5], ["In", "8c", 0.25, 0.25, 0.25], ["F", "24e", 0.2604, 0, 0]]}}, "values": {"formation_energy_eV_per_atom": -2.433, "energy_above_hull_meV_per_atom": 56, "cohesive_energy_eV_per_atom": 3.79, "band_gap_eV": 3.42, "gap_is_direct": true, "least_direct_gap_eV": 3.42, "density_g_per_cm3": 4.95, "volume_Å3_per_atom": 16.15, "magnetic_order": "none", "dimensions_of_bonding": 3, "is_polar": false, "nearest_neighbours_Å": {"In–F": 2.08, "Na–F": 2.24}, "neighbours": {"Na": "6 F at 2.24 Å [NaF₆ octahedron]", "In1": "6 F at 2.08 Å [InF₆ octahedron]", "In2": "12 F at 3.06 Å [InF₁₂ cuboctahedron]", "F": "5 In (1 at 2.08 and 4 at 3.06 Å) and 1 Na at 2.24 Å"}, "shortest_distances_of_other_pairs_Å": {"Na–In": 3.74, "In–In": 3.74}, "lowest_mixture_of_other_formulas": [{"formula": "NaInF4", "space_group": "P2_1", "share_of_atoms": 0.6, "formation_energy_eV_per_atom": -2.9, "structure_is_from": "our own calculations"}, {"formula": "InF2", "space_group": "C2/c", "share_of_atoms": 0.3, "formation_energy_eV_per_atom": -2.498, "structure_is_from": "Alexandria"}, {"formula": "In", "share_of_atoms": 0.1}], "energy_above_that_mixture_meV_per_atom": 56}, "notes_on_the_results": {"notes": ["Through its 6 F, Na shares faces with 8 In, and corners with 6 In. Through its 6 F, In1 shares faces with 8 In, and corners with 6 Na. Through its 12 F, In2 shares faces with 4 Na and 10 In, and corners with 12 In.", "The relaxed crystal is itself among the listed phases, one built by analogy with a form of NaTl₃F₆.", "No moments survive from a start with parallel spins.", "The band gap is direct, at X."]}, "run_times": {"relaxation_and_ground_state": ["The learned potential PET-MAD, first guess at the structure, which DFT may not use (10 atoms): 15 s on 4 vCPUs (AMD EPYC).", "r²SCAN single point (10 atoms, 4×4×4 k-mesh, spin-polarised): 5 s on 4 vCPUs (AMD EPYC).", "r²SCAN relaxation, 2 runs (10 atoms): 10 s (4×4×4 k-mesh, 5 steps) and 10 s (6×6×6 k-mesh, 2 steps) on 4 vCPUs (Intel Xeon).", "r²SCAN single point with band energies, 3 runs (10 atoms, 4×4×4 k-mesh): from 6 s (bands at 12 k-points) to 8 s (bands at 32 k-points) on 4 vCPUs (Intel Xeon), summing to 21 s.", "Together these used 4.1 vCPU-minutes."]}}